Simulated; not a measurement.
{"formula": "BaPt2Ga3", "space_group": "Cmcm", "property": "relaxed structure and formation energy", "method": {"name": "r²SCAN", "program": "our DFT code", "known_error": "On alloys and other crystals with few anions or none in our tests, it missed measured formation enthalpies by 0.05 eV per atom and volumes by 1.5% on average. Its competing phases and elements may have used any of our builds. Put on one zero, their energies agreed within 0.13 meV per atom in nine of ten, but about one magnetic run in fifty ended in another state."}, "notes": ["A learned potential took the relaxation's first steps, and DFT finished it. No distortion of lower symmetry was looked for, except any that an order of spins or orbitals brings, so the crystal may be unstable against one.", "The values with spin–orbit coupling rest on a further run, with no atom moved. All the others leave it out. In our tests on six compounds, our DFT code and VASP differed by 0.01 eV per atom on average in the coupling's effect on the formation energy.", "The hull is built from a list of measured and predicted phases of these elements, in the same method. Most of those were relaxed by a learned potential and then loosely by DFT, which in a few left the potential's cell as it was.", "In our tests the cohesive energies of 22 transition metals missed by 0.4 eV per atom on average, and a compound carries its elements' errors in proportion.", "The states at the Fermi level are averaged over about 0.1 eV.", "A label such as Ga1 counts that element's sites, in the structure's order.", "The formation energy is relative to bcc Ba, fcc Pt and α-Ga.", "Our list of phases has no other structure of this formula, so none was compared."], "values": {"formation_energy_eV_per_atom": -0.792, "energy_above_hull_meV_per_atom": 34, "cohesive_energy_eV_per_atom": 4.44, "band_gap_eV": 0.0, "states_at_fermi_level_per_eV_per_atom": 0.37, "unenhanced_sommerfeld_coefficient_mJ_per_K2_per_mol_of_atoms": 0.87, "density_g_per_cm3": 10.21, "volume_Å3_per_atom": 19.98, "magnetic_order": "none", "formation_energy_with_spin_orbit_eV_per_atom": -0.775, "band_gap_with_spin_orbit_eV": 0.0, "states_at_fermi_level_with_spin_orbit_per_eV_per_atom": 0.38, "dimensions_of_bonding": 3, "is_polar": false, "nearest_neighbours_Å": {"Pt–Ga": 2.54, "Ga–Ga": 2.6, "Ba–Ga": 3.43}, "neighbours": {"Ba": "11 Ga at 3.43 to 3.66 Å, 8 Pt (4 at 3.72 and 4 at 3.77 Å) and 2 Ba at 3.75 Å", "Pt": "6 Ga (2 at 2.54, 2 at 2.62 and 2 at 2.66 Å), 2 Pt at 2.77 Å and 4 Ba (2 at 3.72 and 2 at 3.77 Å)", "Ga1": "4 Ga (2 at 2.60 and 2 at 3.06 Å), 4 Pt at 2.62 Å and 3 Ba (1 at 3.43 and 2 at 3.50 Å)", "Ga2": "4 Pt (2 at 2.54 and 2 at 2.66 Å), 3 Ga (1 at 2.60 and 2 at 3.09 Å) and 4 Ba (1 at 3.46, 2 at 3.48 and 1 at 3.66 Å)"}, "lowest_mixture_of_other_formulas": [{"formula": "BaPt2Ga4", "space_group": "Pnma", "share_of_atoms": 0.583, "formation_energy_eV_per_atom": -0.76, "structure_is_by_analogy": true}, {"formula": "BaPt2Ga2", "space_group": "P2_1/c", "share_of_atoms": 0.417, "formation_energy_eV_per_atom": -0.92, "structure_is_from": "the Materials Project"}], "energy_above_that_mixture_meV_per_atom": 34}, "structure": {"cell": {"a": 10.695, "b": 8.083, "c": 5.546}, "sites": [["Ba", "4c", 0, 0.1561, 0.25], ["Pt", "8e", 0.3006, 0, 0], ["Ga", "4c", 0, 0.5801, 0.25], ["Ga", "8g", 0.1905, 0.7805, 0.25]], "relaxed_in": "r²SCAN", "before_relaxation": {"source": "a calculated one from the Alexandria database", "space_group": "Cmcm", "cell": {"a": 10.756, "b": 8.197, "c": 5.592}, "sites": [["Ba", "4c", 0, 0.1574, 0.25], ["Pt", "8e", 0.2991, 0, 0], ["Ga", "4c", 0, 0.5764, 0.25], ["Ga", "8g", 0.1886, 0.7814, 0.25]]}}, "notes_on_the_results": {"notes": ["The relaxed crystal is itself among the listed phases, one from Alexandria.", "No lower state came from starting with parallel spins."]}, "run_times": {"relaxation_and_ground_state": ["The learned potential PET-MAD, first guess at the structure, which DFT may not use (12 atoms): 13 s on 4 vCPUs (Intel Xeon).", "Our DFT code, r²SCAN single point, 5 runs (12 atoms): from 15 s (36 k-points, spin-polarised) to 32 s (160 k-points, spin-polarised, light settings) on 4 vCPUs (AMD EPYC), summing to 2.0 min.", "Our DFT code, r²SCAN relaxation, 2 runs (12 atoms): 12 s (180 k-points, 5 steps) and 17 s (360 k-points, 4 steps) on 16 vCPUs (AMD EPYC).", "Our DFT code, r²SCAN single point with band energies (12 atoms, 192 k-points, bands at 171 k-points): 17 s on 16 vCPUs (AMD EPYC).", "Our DFT code, r²SCAN single point with density of states (12 atoms, 90 k-points, 720-point k-mesh for the density of states): 19 s on 16 vCPUs (AMD EPYC).", "Our DFT code, r²SCAN+SOC single point with density of states (12 atoms, 90 k-points, 720-point k-mesh for the density of states): 43 s on 16 vCPUs (AMD EPYC).", "Together these used 38 vCPU-minutes."]}}